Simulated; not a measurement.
{"formula": "FeTe2", "space_group": "Pnnm", "property": "the gap and the moments in a hybrid functional", "method": {"name": "a hybrid functional, starting from the crystal as relaxed in r²SCAN", "program": "dft", "settings": {"hybrid": "B3LYP"}, "run_in": "B3LYP", "as_run": ["The DFT code calculated the crystal as relaxed in r²SCAN, with no atom moved, in B3LYP, which has 20% exact exchange at every range, with parameters fitted to molecules."], "in_general": "Bands and any moments are made self-consistent in the hybrid from the ground state's magnetic order, with atoms held and without spin–orbit coupling. The less a crystal screens, the more exact exchange it needs. In our tests against 125 nonmagnetic solids' measured gaps, HSE06 was mostly nearer where PBE0 gave under 5 eV, which averaged 0.5 too wide. PBE0 was nearer above. Beyond 6.5 eV both fell short. The DFT code gives the levels and the moments, and our own scripts find the band edges among them.", "caveats": ["If this gap lies between the filled and the empty d levels of Fe, a hybrid may overstate it, since in pyrite HSE06 sets such levels over 1 eV farther apart than GW does (Zhang and Jiang, 2021, Front. Chem. 9, 747972).", "Spin–orbit coupling, which is left out, may narrow this gap. In our tests on 257 tellurides, pooled over methods from PBE and r²SCAN to hybrids and G₀W₀, it took 0.2 eV off the gap in the median, and up to 0.6."]}, "notes": ["The DFT code calculated the crystal as relaxed in r²SCAN, with no atom moved, in B3LYP, which has 20% exact exchange at every range, with parameters fitted to molecules."], "structure": {"cell": {"a": 5.246, "b": 6.246, "c": 3.88}, "sites": [["Fe", "2a", 0, 0, 0], ["Te", "4g", 0.2241, 0.363, 0]], "relaxed_in": "r²SCAN", "starting_structure": "a calculated one from the Materials Project"}, "values": {"band_gap_by_B3LYP_in_eV": 1.51}, "notes_on_the_results": {"notes": ["Band gap (B3LYP): 1.51 eV, indirect, from a point near k = (0.29, 0, 0) to a point near k = (0, 0.4, 0). The least direct gap is 1.87 eV, at a point near k = (0.2, 0, 0). If this gap lies between the filled and the empty d levels of Fe, a hybrid may overstate it, since in pyrite HSE06 sets such levels over 1 eV farther apart than GW does (Zhang and Jiang, 2021, Front. Chem. 9, 747972). Spin–orbit coupling, which is left out, may narrow this gap. In our tests on 257 tellurides, pooled over methods from PBE and r²SCAN to hybrids and G₀W₀, it took 0.2 eV off the gap in the median, and up to 0.6. r²SCAN's own gap is 0.43 eV, from a point near k = (0.29, 0, 0) to the zone-boundary point k = (0, 0.5, 0.5), and its least direct gap is 0.90 eV. Here k is in the reciprocal axes of the conventional cell."]}, "run_times": {"this_calculation": ["B3LYP single point (6 atoms, 175 k-points): 41 s on 16 vCPUs (Intel Xeon).", "B3LYP single point with band energies (6 atoms, 175 k-points, bands at 12 k-points): 21 s on 16 vCPUs (AMD EPYC).", "Together these used 17 vCPU-minutes."]}}